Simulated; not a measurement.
{"material": "amorphous SiO₂/largely crystalline HfO₂ with an oxide layer of 75% Th and 25% Ge", "family": "dipole layers between amorphous silica and largely crystalline hafnia", "design": {"dopant": "Ge", "codopant": "Th", "share": 75}, "added_cations_1e14_per_cm2": {"Ge": 1.81, "Th": 5.44}, "method": "Learned potentials made this structure. NEP89 quenched the two films, and PET-MAD relaxed them, and then, with every mass set to 25 u, melted the middle of the stack at 5000 K, held it at 3200 K for 4.5 ps, cooled it to 1400 K in 9 ps and then to 100 K, and relaxed it. r²SCAN at 500 eV (PAW, Γ point, dipole correction) then relaxed it for up to 12 steps, towards 0.12 eV/Å. Atoms tagged 0 stayed where the potentials put them, and those tagged 2 moved as one body. The undoped stacks' and crystalline oxides' values were calculated beforehand in the DFT code, with the same PAW files. A threshold shift is the vacuum step of a blank, which is the same stack with a layer of HfO₂, less this stack's.", "check_against_measurements": "This method missed its check: for six elements, differences between mean shifts were 0.32 V off, where 0.25 was allowed and predicting no change gives 0.44. That supports a large change's direction, and not its size. The other quantities are unchecked. No measured shift was compared for Ge. No measured shift was compared for Th.", "limits": "There is no silicon channel, gate metal or fixed charge, and the layer was put at the interface by hand. The potentials have no explicit long-range electrostatics. PET-MAD's energies favour large dipoles more than r²SCAN's do, so it probably exaggerates differences between layers. The slab's free faces can set its gap. The melt's height is fixed by an assumed volume for each oxide, which the added thickness mostly repeats.", "note": "This is one small glass. Its step scatters from glass to glass by 0.6 to 1.2 V, depending on the layer, so only the mean of many is a prediction. A state's shares are as the DFT code divides it among the atoms, and another division would give other shares.", "zero_of_the_shifts": "The blank only adds HfO₂ to HfO₂, which should shift nothing, yet its vacuum step lies 0.26 ± 0.05 V from that of the stack with no layer, for an unknown cause. So the zero of these shifts is unsure by about that much, and those from the blank were mostly more negative than the measured ones.", "threshold_shift_of_all_cells_V": {"mean": -0.305, "standard_error": 0.062, "cells": 126, "mean_from_the_stack_with_no_layer": -0.036}, "r2SCAN": {"vacuum_step_hafnia_less_silica_eV": -0.55, "slab_gap_eV": 4.174, "highest_filled_state_shares": {"Si": 0.0, "O": 0.95, "Hf": 0.05, "Th": 0.0, "Ge": 0.0}, "lowest_empty_state_shares": {"Si": 0.04, "O": 0.55, "Hf": 0.12, "Th": 0.27, "Ge": 0.03}, "threshold_shift_V": -1.472, "largest_force_left_eV_per_angstrom": 0.078, "dopants": {"Ge": {"effective_coordination_number": 4.19, "oxygen_bond_angstrom": 1.795, "share_of_its_oxygens_on_Si": 0.33, "share_of_its_oxygens_on_Hf": 0.44}, "Th": {"effective_coordination_number": 5.57, "oxygen_bond_angstrom": 2.33, "share_of_its_oxygens_on_Si": 0.42, "share_of_its_oxygens_on_Hf": 0.58}}, "Si_O_Si_bridges": 41, "oxygens_on_one_Si": 14, "O_O_bonds": 0}, "structure_from_the_learned_potentials": {"cell_angstrom": [10.5, 10.5, 30.0], "elements": "Si O Si O Si O Si Si O O O Si O Si O O O Si O O O O Si O Si O O O O Si O O O O O O Si Si Si Si Si O O O O O Si O O O O O O O O O Si O O O Si Si O O O Si O Si O O Si Si O O Hf Hf O O Hf O Hf O O O O Hf Hf O Hf O Hf O O Hf O O O O O Hf O Hf O O O O Hf O O O O Hf O O Hf O O Hf Hf O O Hf O Hf Hf O Hf O O O Hf O O O Hf O O O O O O Hf Hf O O Th O O Th Th O Ge O Th O O Th O Th O O O O O O O O Ge", "tags": "010100001111110111111101100110010010111010000111100000100001010011010010121221122121122112221112211121211111221211112211122212121221221222121222111111111111111111111111", "positions_angstrom": [[3.743, 9.258, 7.449], [4.232, 4.213, 10.869], [0.996, 9.025, 6.607], [6.08, 2.421, 11.029], [5.669, 6.847, 7.615], [3.729, 0.395, 7.662], [1.188, 6.043, 6.288], [9.689, 3.949, 6.056], [0.23, 1.049, 14.311], [4.202, 9.801, 11.685], [6.077, 5.145, 13.826], [8.711, 1.278, 9.483], [10.055, 6.289, 11.973], [0.877, 6.109, 11.107], [6.398, 7.084, 9.04], [10.482, 10.016, 19.761], [1.352, 7.442, 10.322], [7.433, 3.316, 11.16], [0.469, 4.875, 10.112], [8.804, 0.003, 10.453], [7.603, 6.938, 11.297], [1.551, 6.873, 14.693], [3.985, 4.706, 6.409], [6.734, 9.505, 11.852], [1.829, 5.47, 13.916], [5.349, 4.508, 5.483], [6.988, 3.467, 7.317], [2.012, 5.777, 12.236], [2.403, 0.674, 12.967], [10.188, 5.199, 8.722], [9.614, 4.097, 7.684], [9.267, 8.72, 12.208], [8.946, 6.193, 9.006], [3.477, 3.138, 6.648], [3.332, 4.855, 14.071], [4.702, 2.614, 8.729], [5.355, 9.333, 12.714], [9.279, 0.368, 14.463], [4.602, 2.736, 10.347], [4.295, 1.884, 7.345], [7.049, 3.919, 14.178], [2.595, 9.152, 6.299], [4.532, 5.652, 7.659], [8.241, 4.316, 5.351], [0.747, 9.041, 8.218], [3.487, 1.655, 10.806], [8.793, 7.179, 12.38], [8.458, 0.481, 13.085], [8.475, 6.872, 13.892], [8.18, 1.117, 6.313], [0.695, 7.567, 5.941], [9.844, 1.242, 8.322], [0.072, 10.287, 6.119], [0.232, 5.026, 5.47], [1.842, 10.045, 10.559], [2.716, 5.594, 5.884], [6.854, 4.629, 6.166], [5.634, 1.477, 6.532], [7.288, 1.22, 8.724], [8.705, 2.604, 10.432], [9.772, 1.103, 6.671], [8.272, 9.936, 11.854], [5.046, 8.304, 7.112], [3.22, 8.6, 8.842], [7.124, 4.703, 10.319], [7.544, 6.214, 9.848], [6.85, 6.189, 6.675], [1.745, 8.798, 9.509], [0.929, 5.877, 7.899], [10.278, 2.436, 5.872], [2.958, 0.3, 11.511], [7.044, 1.832, 7.227], [3.922, 3.431, 18.732], [3.006, 3.069, 22.636], [7.972, 2.908, 20.566], [1.758, 6.561, 24.223], [5.861, 4.815, 24.646], [6.726, 4.586, 20.61], [0.16, 8.111, 19.185], [0.611, 4.812, 24.649], [1.758, 3.063, 24.223], [6.974, 1.278, 20.7], [8.256, 3.062, 22.637], [4.809, 1.395, 16.673], [9.388, 4.804, 20.969], [9.67, 8.311, 23.118], [7.008, 3.063, 24.223], [2.382, 9.631, 15.463], [0.034, 4.686, 19.059], [0.614, 8.312, 24.643], [4.42, 8.315, 23.118], [5.535, 10.065, 22.833], [1.052, 3.265, 20.211], [6.762, 8.344, 17.874], [9.949, 5.173, 16.887], [0.613, 1.314, 24.646], [8.255, 6.566, 22.636], [8.588, 0.961, 18.69], [2.247, 2.161, 15.448], [8.343, 10.256, 20.404], [3.054, 4.817, 24.595], [5.214, 4.95, 19.238], [0.284, 6.56, 22.833], [7.176, 10.08, 16.768], [4.826, 8.812, 17.668], [4.318, 8.26, 21.032], [8.087, 6.321, 20.553], [4.024, 6.481, 18.865], [0.286, 3.064, 22.832], [3.004, 10.062, 22.635], [9.378, 9.489, 15.275], [9.671, 4.811, 23.12], [3.164, 5.491, 16.613], [6.716, 9.247, 19.66], [0.371, 1.428, 19.151], [9.575, 1.547, 20.949], [8.305, 1.317, 24.594], [1.757, 10.062, 24.22], [3.0, 2.847, 20.433], [4.277, 1.381, 21.004], [6.75, 6.465, 18.924], [9.671, 1.314, 23.119], [5.862, 1.313, 24.648], [7.006, 6.564, 24.222], [7.858, 5.16, 17.342], [3.055, 8.313, 24.593], [2.973, 6.81, 20.485], [3.054, 1.315, 24.588], [8.639, 3.747, 18.732], [8.302, 4.814, 24.591], [4.42, 4.815, 23.119], [3.908, 4.839, 20.925], [8.306, 8.314, 24.595], [8.254, 10.065, 22.637], [6.197, 0.863, 15.488], [5.534, 3.064, 22.834], [3.005, 6.564, 22.636], [5.863, 8.316, 24.645], [9.268, 6.403, 18.918], [0.282, 10.062, 22.833], [8.982, 8.84, 17.97], [4.422, 1.313, 23.117], [7.008, 10.064, 24.224], [5.534, 6.566, 22.831], [8.438, 1.355, 15.494], [4.599, 5.761, 12.392], [0.019, 0.797, 17.125], [0.817, 7.728, 17.294], [4.015, 3.498, 16.272], [2.965, 7.667, 16.726], [5.99, 4.38, 17.398], [1.982, 0.594, 14.668], [2.327, 1.079, 19.402], [4.145, 10.035, 19.734], [5.473, 10.22, 14.071], [9.163, 8.153, 20.876], [10.397, 3.051, 15.817], [1.138, 6.251, 19.846], [9.831, 7.221, 15.605], [7.786, 3.537, 12.742], [6.03, 2.744, 14.713], [0.627, 4.479, 14.274], [7.656, 6.975, 16.533], [5.008, 7.796, 13.039], [2.298, 8.516, 19.365], [8.096, 4.202, 15.41], [0.752, 3.173, 17.825], [8.92, 10.49, 17.215]]}, "structure_after_r2SCAN": {"cell_angstrom": [10.5, 10.5, 30.0], "elements": "Si O Si O Si O Si Si O O O Si O Si O O O Si O O O O Si O Si O O O O Si O O O O O O Si Si Si Si Si O O O O O Si O O O O O O O O O Si O O O Si Si O O O Si O Si O O Si Si O O Hf Hf O O Hf O Hf O O O O Hf Hf O Hf O Hf O O Hf O O O O O Hf O Hf O O O O Hf O O O O Hf O O Hf O O Hf Hf O O Hf O Hf Hf O Hf O O O Hf O O O Hf O O O O O O Hf Hf O O Th O O Th Th O Ge O Th O O Th O Th O O O O O O O O Ge", "tags": "010100001111110111111101100110010010111010000111100000100001010011010010121221122121122112221112211121211111221211112211122212121221221222121222111111111111111111111111", "positions_angstrom": [[3.743, 9.258, 7.449], [4.212, 4.281, 10.774], [0.996, 9.025, 6.607], [6.026, 2.447, 11.03], [5.669, 6.847, 7.615], [3.729, 0.395, 7.662], [1.188, 6.043, 6.288], [9.689, 3.949, 6.056], [0.147, 1.122, 14.19], [4.2, 9.908, 11.518], [6.044, 5.247, 13.739], [8.71, 1.274, 9.48], [10.01, 6.307, 11.904], [0.852, 6.139, 11.078], [6.398, 7.084, 9.04], [10.343, 10.146, 19.666], [1.317, 7.475, 10.297], [7.394, 3.321, 11.132], [0.484, 4.878, 10.101], [8.828, -0.03, 10.397], [7.561, 6.929, 11.278], [1.477, 6.959, 14.618], [3.985, 4.706, 6.409], [6.701, 9.513, 11.727], [1.792, 5.546, 13.881], [5.349, 4.508, 5.483], [6.988, 3.467, 7.317], [1.992, 5.852, 12.202], [2.391, 0.654, 12.95], [10.188, 5.199, 8.722], [9.614, 4.097, 7.684], [9.214, 8.726, 12.202], [8.946, 6.193, 9.006], [3.477, 3.138, 6.648], [3.301, 4.934, 14.024], [4.702, 2.614, 8.729], [5.31, 9.413, 12.58], [9.185, 0.47, 14.355], [4.559, 2.777, 10.337], [4.295, 1.884, 7.345], [6.965, 3.992, 14.102], [2.595, 9.152, 6.299], [4.532, 5.652, 7.659], [8.241, 4.316, 5.351], [0.747, 9.041, 8.218], [3.387, 1.762, 10.8], [8.753, 7.18, 12.353], [8.38, 0.54, 12.966], [8.421, 6.841, 13.845], [8.18, 1.117, 6.313], [0.695, 7.567, 5.941], [9.844, 1.242, 8.322], [0.072, 10.287, 6.119], [0.232, 5.026, 5.47], [1.805, 10.096, 10.517], [2.716, 5.594, 5.884], [6.854, 4.629, 6.166], [5.634, 1.477, 6.532], [7.288, 1.22, 8.724], [8.675, 2.59, 10.435], [9.772, 1.103, 6.671], [8.237, 9.938, 11.79], [5.046, 8.304, 7.112], [3.22, 8.6, 8.842], [7.11, 4.69, 10.258], [7.537, 6.204, 9.837], [6.85, 6.189, 6.675], [1.74, 8.825, 9.506], [0.929, 5.877, 7.899], [10.278, 2.436, 5.872], [2.913, 0.366, 11.466], [7.044, 1.832, 7.227], [3.805, 3.535, 18.632], [2.822, 3.215, 22.514], [7.797, 3.045, 20.454], [1.573, 6.707, 24.1], [5.676, 4.962, 24.524], [6.559, 4.72, 20.494], [0.015, 8.249, 19.087], [0.426, 4.958, 24.526], [1.574, 3.209, 24.1], [6.811, 1.406, 20.556], [8.071, 3.209, 22.514], [4.727, 1.478, 16.551], [9.22, 4.947, 20.85], [9.485, 8.457, 22.996], [6.823, 3.21, 24.1], [2.274, 9.734, 15.461], [-0.116, 4.817, 18.959], [0.429, 8.458, 24.52], [4.236, 8.461, 22.996], [5.35, 10.211, 22.71], [0.897, 3.398, 20.105], [6.639, 8.454, 17.749], [9.823, 5.284, 16.777], [0.428, 1.46, 24.523], [8.07, 6.713, 22.513], [8.448, 1.064, 18.541], [2.125, 2.253, 15.369], [8.182, 10.393, 20.274], [2.869, 4.963, 24.472], [5.058, 5.086, 19.124], [0.099, 6.706, 22.71], [7.066, 10.179, 16.625], [4.709, 8.895, 17.529], [4.156, 8.397, 20.912], [7.924, 6.462, 20.431], [3.855, 6.602, 18.746], [0.101, 3.21, 22.71], [2.82, 10.209, 22.512], [9.264, 9.599, 15.186], [9.486, 4.958, 22.997], [2.942, 5.531, 16.551], [6.583, 9.372, 19.523], [0.224, 1.554, 19.039], [9.405, 1.694, 20.815], [8.12, 1.463, 24.472], [1.572, 10.208, 24.097], [2.841, 2.991, 20.323], [4.11, 1.531, 20.892], [6.58, 6.601, 18.816], [9.486, 1.46, 22.996], [5.678, 1.46, 24.525], [6.822, 6.71, 24.099], [7.715, 5.262, 17.241], [2.87, 8.46, 24.47], [2.814, 6.948, 20.37], [2.87, 1.462, 24.465], [8.497, 3.862, 18.624], [8.117, 4.961, 24.468], [4.236, 4.961, 22.997], [3.743, 4.984, 20.806], [8.121, 8.46, 24.472], [8.07, 10.211, 22.514], [6.099, 0.957, 15.352], [5.349, 3.21, 22.711], [2.82, 6.71, 22.513], [5.678, 8.463, 24.523], [9.102, 6.524, 18.798], [0.097, 10.209, 22.71], [8.871, 8.947, 17.852], [4.238, 1.46, 22.994], [6.824, 10.21, 24.101], [5.349, 6.712, 22.709], [8.336, 1.472, 15.356], [4.551, 5.826, 12.315], [-0.088, 0.889, 17.015], [0.7, 7.835, 17.208], [3.892, 3.582, 16.206], [2.849, 7.73, 16.666], [5.834, 4.524, 17.279], [1.876, 0.672, 14.628], [2.182, 1.214, 19.289], [3.988, 10.185, 19.617], [5.415, 10.312, 13.918], [9.008, 8.285, 20.757], [10.278, 3.161, 15.722], [0.977, 6.392, 19.749], [9.733, 7.328, 15.566], [7.752, 3.593, 12.697], [5.916, 2.825, 14.566], [0.594, 4.535, 14.175], [7.53, 7.075, 16.43], [4.931, 7.888, 12.92], [2.162, 8.656, 19.254], [7.979, 4.255, 15.352], [0.604, 3.28, 17.727], [8.811, 10.586, 17.081]]}, "run_times": ["melt and quench of 2 cells with the learned potential PET-MAD, 64 runs (168 atoms): 3,576 to 6,918 s each on 4 vCPUs (AMD EPYC, Intel Xeon).", "r²SCAN relaxation, 127 runs (168 atoms): 183 to 1,219 s each on 16 vCPUs (AMD EPYC, Intel Xeon).", "HSE06 single point, 4 runs (168 atoms): 518 to 1,259 s each on 16 vCPUs (AMD EPYC, Intel Xeon)."]}